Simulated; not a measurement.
{"formula": "HfInH", "space_group": "P-6m2", "property": "Bader charges", "method": {"name": "r²SCAN, with Bader's analysis of the density", "program": "our DFT code", "known_error": "In our tests on over 100 crystals, our DFT code's and VASP's mean charges of an element differed by 0.01 e in the median, and by about 0.3 e at most, in perchlorates, where our DFT code's match a calculation with all the electrons."}, "notes": ["A Bader charge is not an oxidation state: in a salt it's usually smaller, and in an alloy it also counts how the atoms share the space.", "Our own script averages the atoms' charges, and gives any maximum of the density on a bond between two like atoms of a non-metal or metalloid to those atoms.", "Electrons between the atoms, as in an electride, count as an atom's unless the density has a maximum there.", "The values leave out spin–orbit coupling."], "values": {"mean_charges_e": {"Hf": 1.45, "In": -0.71, "H": -0.74}, "mean_basin_volumes_Å3": {"Hf": 15.4, "In": 25.8, "H": 6.0}}, "structure": {"cell": {"a": 3.346, "c": 4.875}, "sites": [["Hf", "1a", 0, 0, 0], ["In", "1d", "1/3", "2/3", 0.5], ["H", "1e", "2/3", "1/3", 0]], "relaxed_in": "r²SCAN", "starting_structure": "a calculated one from the Alexandria database"}, "ground_state": {"method": "r²SCAN", "program": "our DFT code", "energy_above_hull_meV_per_atom": 0, "magnetic_order": "none"}, "run_times": {"this_property": ["Our DFT code, r²SCAN single point with Bader charges (3 atoms, 5,600 k-points): 30 s on 4 vCPUs (Intel Xeon)."]}}